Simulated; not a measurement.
{"series": "Loss of an alkene from OiPr in Ga(OiPr)Z2, in the gas", "what_changes": "the ligand Z, which stays", "about": "These values are gathered from the members' own records, and the series may have further members that aren't given here. A pair of members is compared in the methods that have both. The methods disagree on it if two put it in opposite orders, each by more than any stated margin, and it's otherwise too close to tell if one is within that margin. Signs are counted likewise. A percentage is null where the mean size is within the margin. Agreement between methods doesn't show that they're right.", "quantities": [{"quantity": "the reaction's enthalpy at 298 K, in kJ/mol", "methods_and_checks": ["Single points, in Gaussian bases, on PBE0-D3(BJ) structures, with shared vibrational and spin–orbit terms. CCSD(T) is in a triple-zeta basis, with MP2's correction to quadruple zeta. A member may never have been made. The check that follows covers only the members that are marked as within it. On 16 measured enthalpies of reductive elimination (of H2, CH4, SiH4 or a halogen, mostly from groups 13 and 14), ωB97M-V is off by a mean of 11 kJ/mol (3.7%), and passes the marks that were set beforehand."], "members": [{"member": "GaH2(OiPr) (Z = H)", "ωB97M-V": 58.3, "PBE0-D3(BJ)": 67.0, "r²SCAN-D4": 63.4, "ωB97M(2)": 61.2, "CCSD(T)": 56.5}, {"member": "GaMe2(OiPr) (Z = Me)", "ωB97M-V": 58.8, "PBE0-D3(BJ)": 66.8, "r²SCAN-D4": 63.1, "ωB97M(2)": 61.0, "CCSD(T)": 56.7}, {"member": "GaCl2(OiPr) (Z = Cl)", "ωB97M-V": 60.8, "PBE0-D3(BJ)": 68.9, "r²SCAN-D4": 65.4, "ωB97M(2)": 63.8, "CCSD(T)": 58.9}], "agreement": {"margin": 4.0, "all methods": {"on_each_member's_sign": {"agree": 3, "disagree": 0}, "on_each_pair's_order": {"agree": 0, "disagree": 0, "too_close_to_tell": 3}}, "PBE0-D3(BJ) against ωB97M-V": {"on_each_member's_sign": {"agree": 3, "disagree": 0}, "on_each_pair's_order": {"agree": 0, "disagree": 0, "too_close_to_tell": 3}, "mean_difference": 8.27, "mean_absolute_difference_as_percent_of_the_mean_size": 13.9, "mean_absolute_difference_in_changes_between_members_as_percent_of_their_mean_size": null}, "r²SCAN-D4 against ωB97M-V": {"on_each_member's_sign": {"agree": 3, "disagree": 0}, "on_each_pair's_order": {"agree": 0, "disagree": 0, "too_close_to_tell": 3}, "mean_difference": 4.67, "mean_absolute_difference_as_percent_of_the_mean_size": 7.9, "mean_absolute_difference_in_changes_between_members_as_percent_of_their_mean_size": null}, "ωB97M(2) against ωB97M-V": {"on_each_member's_sign": {"agree": 3, "disagree": 0}, "on_each_pair's_order": {"agree": 0, "disagree": 0, "too_close_to_tell": 3}, "mean_difference": 2.7, "mean_absolute_difference_as_percent_of_the_mean_size": 4.6, "mean_absolute_difference_in_changes_between_members_as_percent_of_their_mean_size": null}, "CCSD(T) against ωB97M-V": {"on_each_member's_sign": {"agree": 3, "disagree": 0}, "on_each_pair's_order": {"agree": 0, "disagree": 0, "too_close_to_tell": 3}, "mean_difference": -1.93, "mean_absolute_difference_as_percent_of_the_mean_size": 3.3, "mean_absolute_difference_in_changes_between_members_as_percent_of_their_mean_size": null}}}, {"quantity": "the saddle point's enthalpy over the separate reactants at 298 K, in kJ/mol", "methods_and_checks": ["Single points, in Gaussian bases, on PBE0-D3(BJ) structures, with shared vibrational and spin–orbit terms. CCSD(T) is in a triple-zeta basis, with MP2's correction to quadruple zeta. A member may never have been made. The check that follows covers only the members that are marked as within it. A check on 9 measured activation energies (of β-hydride elimination from alkyls of B, Al and Ga, and of the decay of SiH4, Si2H6 and GeH4) missed its marks, as only 5 gave a saddle in PBE0. With ωB97M-V added for such saddles, 9 of the same cases give one, and ωB97M-V is off by a mean of 10 kJ/mol (6.3%), and most on Si2H6, whose saddle lies under its products. Its changes between like molecules are 83% off, and too few are clear for a verdict."], "members": [{"member": "GaH2(OiPr) (Z = H)", "ωB97M-V": 257.1, "PBE0-D3(BJ)": 250.2, "r²SCAN-D4": 235.5, "ωB97M(2)": 257.9, "CCSD(T)": 261.0}, {"member": "GaMe2(OiPr) (Z = Me)", "ωB97M-V": 259.0, "PBE0-D3(BJ)": 252.6, "r²SCAN-D4": 240.0, "ωB97M(2)": 260.2, "CCSD(T)": 262.6}, {"member": "GaCl2(OiPr) (Z = Cl)", "ωB97M-V": 240.2, "PBE0-D3(BJ)": 233.1, "r²SCAN-D4": 216.7, "ωB97M(2)": 240.2, "CCSD(T)": 245.3}], "agreement": {"margin": 4.0, "all methods": {"on_each_member's_sign": {"agree": 3, "disagree": 0}, "on_each_pair's_order": {"agree": 2, "disagree": 0, "too_close_to_tell": 1}}, "PBE0-D3(BJ) against ωB97M-V": {"on_each_member's_sign": {"agree": 3, "disagree": 0}, "on_each_pair's_order": {"agree": 2, "disagree": 0, "too_close_to_tell": 1}, "mean_difference": -6.8, "mean_absolute_difference_as_percent_of_the_mean_size": 2.7, "mean_absolute_difference_in_changes_between_members_as_percent_of_their_mean_size": 3.7}, "r²SCAN-D4 against ωB97M-V": {"on_each_member's_sign": {"agree": 3, "disagree": 0}, "on_each_pair's_order": {"agree": 2, "disagree": 0, "too_close_to_tell": 1}, "mean_difference": -21.4, "mean_absolute_difference_as_percent_of_the_mean_size": 8.5, "mean_absolute_difference_in_changes_between_members_as_percent_of_their_mean_size": 23.9}, "ωB97M(2) against ωB97M-V": {"on_each_member's_sign": {"agree": 3, "disagree": 0}, "on_each_pair's_order": {"agree": 2, "disagree": 0, "too_close_to_tell": 1}, "mean_difference": 0.667, "mean_absolute_difference_as_percent_of_the_mean_size": 0.3, "mean_absolute_difference_in_changes_between_members_as_percent_of_their_mean_size": 6.4}, "CCSD(T) against ωB97M-V": {"on_each_member's_sign": {"agree": 3, "disagree": 0}, "on_each_pair's_order": {"agree": 2, "disagree": 0, "too_close_to_tell": 1}, "mean_difference": 4.2, "mean_absolute_difference_as_percent_of_the_mean_size": 1.7, "mean_absolute_difference_in_changes_between_members_as_percent_of_their_mean_size": 8.0}}}]}